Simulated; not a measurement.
{"fragment": "Ru(CH2CHCHCH2)(PhEt)", "formula": "RuC12H16", "abbreviations": {"PhEt": "ethylbenzene, C8H10"}, "face": "Ru(10-11)", "about": "Part of a network of reactions for the thermal atomic layer deposition of Ru on itself. The slab was cut from the crystal at rev-vdW-DF2's lattice (a = 2.711, c = 4.276 Å), and is 6.5 Å thick, with its lowest 50% of atoms held. In rev-vdW-DF2 its surface energy is 10% above that of the lowest face that was tried, (0001). In rev-vdW-DF2's tests of this slab with Cl, CO and an adatom, a finer k-mesh than the energies' moved an energy of adsorption by up to 0.02 eV (1.0%), a wider cell (where the site was the same) by 0.008 eV (0.4%), and more held layers by 0.09 eV (4.8%), where the percentages are of those energies' mean size.", "method": "Plane-wave PAW DFT. rev-vdW-DF2 made the structures and vibrations, from starts that learned potentials proposed, and r²SCAN+rVV10, optB88-vdW and RPBE are single points on those structures. optB88-vdW is close kin to rev-vdW-DF2, so their agreement shows little, and RPBE has no dispersion, so it binds large fragments too weakly. A star marks what is adsorbed. Each fragment is alone in its cell on a clean face, where a film that grows is crowded and rough. Energies are electronic, with no zero-point energy unless they say so. The slab is Ru96, with its lowest 48 atoms held, in a cell of 1.59 nm² by 25 Å, with a dipole correction. Its k-mesh is 2×2 shifted for structures and 2×2 shifted for energies, which are extrapolated from a Gaussian smearing of 0.2 eV. Each energy had a search for lower electronic states. rev-vdW-DF2's also tested for a magnet, and the other methods have spin only where it found one. Free molecules and solids were relaxed in rev-vdW-DF2 too, in cells and meshes of their own, and each method has one cutoff for them and the slab. Atoms count as bonded within 1.22 times the sum of their covalent radii plus 0.1 Å, and hollows of different stacking aren't told apart. Wavenumbers are with the slab held still, so by the reduced mass the stretch of a bond to one of its atoms is too low, by up to about half where that atom is much the lighter.", "search": "The learned potential PET-MAD relaxed 112 starts, which were made by bringing the free molecule down onto the face, and as that could put its centre on the slab, 24 more that were docked. It then tried 96 changes to the lowest. Another learned potential relaxed 144 more starts. DFT relaxed 4 of the proposed structures.", "known_errors": ["Against 9 binding energies of H, O and small molecules on Ru, Rh and Ir, derived from measurements, the mean absolute error was 0.33 eV (29% of the mean size) in rev-vdW-DF2, 0.49 (43%) in r²SCAN+rVV10, 0.33 (29%) in optB88-vdW and 0.29 (25%) in RPBE. In rev-vdW-DF2, all of them were too strong. RPBE's error is mostly that of NH₃ and two alkanes, which it binds too weakly or not at all. In rev-vdW-DF2, 7 differences between them of over 0.2 eV (0.61 on average) were 25% off, and 100% had the right sign. So rev-vdW-DF2 missed our pass mark (0.2 eV and 25%, with differences under 50% off and 85% right in sign). Trends between faces are barely tested. No measured case had a halogen, a precursor or a large ligand, or was on Mo or a compound.", "In all 26 whole reactions that were checked against tabulated enthalpies (of metal halides, carbonyls and RuO₄), all four methods put the way from the gaseous precursor to the film too far uphill, by a mean 1.6 to 1.9 eV a molecule (47% to 57% of the mean size). Their spread doesn't show this error, and how it's shared among the steps is unknown.", "A random 75 early fragments were searched again, about three times as hard and from another seed. In rev-vdW-DF2 that found a state over 0.1 eV lower (3% of a mean formation energy) in 6 of them, by at most 0.8 eV. The larger ones among them had had about 50 to 65 starts on PET-MAD, where later ones have 112."], "first_starts_that_became_something_else_on_PET-MAD": {"Ru(CH2CHCHCH)(PhEt)* + H*": 2, "Ru(CH2CHCHCH2)* + PhEt*": 1, "Ru(cyclo[C(CH2CH3)CHCHCCHCH])(CH2CHCHCH2)* + H*": 1}, "adsorption_energy_eV": {"reaction": "Ru(CH2CHCHCH2)(PhEt)(g) → Ru(CH2CHCHCH2)(PhEt)*", "rev-vdW-DF2": -5.04, "r²SCAN+rVV10": -5.69, "optB88-vdW": -4.84, "RPBE": -1.96, "range": "3.73 eV, 85% of their mean size (0.85 eV without RPBE)", "signs": "agree"}, "formation_energy_eV": {"reaction": "Ru(solid) + 12 CH4(g) → Ru(CH2CHCHCH2)(PhEt)* + 16 H2(g)", "rev-vdW-DF2": 8.04, "r²SCAN+rVV10": 8.92, "optB88-vdW": 8.19, "RPBE": 12.66, "range": "4.62 eV, 49% of their mean size (0.88 eV without RPBE)", "signs": "agree"}, "desorption": {"about": "Whole, by detailed balance with an ideal gas, assuming that every collision sticks with no barrier, on 15 sites a nm². It may react sooner. The adsorbate's atoms vibrate harmonically on a rigid slab, with imaginary modes and those under 50 cm⁻¹ raised to that, which understates the entropy of what is loosely bound.", "°C": [200, 300, 400], "rev-vdW-DF2_zero_point_change_on_adsorbing_eV": -0.21, "free_energy_of_adsorption_at_10_Pa_eV": {"rev-vdW-DF2": [-3.74, -3.44, -3.15], "r²SCAN+rVV10": [-4.39, -4.09, -3.79], "optB88-vdW": [-3.54, -3.24, -2.95], "RPBE": [-0.66, -0.36, -0.07]}, "log10_rate_constant_per_s": {"rev-vdW-DF2": [-36.2, -26.6, -19.9], "r²SCAN+rVV10": [-43.1, -32.3, -24.8], "optB88-vdW": [-34.0, -24.9, -18.5], "RPBE": [-3.3, 0.5, 3.1], "range": [39.8, 32.8, 27.9], "range_without_RPBE": [9.1, 7.4, 6.3]}}, "in_rev-vdW-DF2": {"bonded": "Ru to 5 Ru; C to 2 Ru (×2); C to 1 Ru (×6)", "bonds_to_the_slab_Å": {"Ru1–Ru(s)": [2.33, 2.37, 2.83, 2.84, 2.87], "C2–Ru(s)": [2.16, 2.4], "C5–Ru(s)": [2.21, 2.54], "C7–Ru(s)": [2.24], "C19–Ru(s)": [2.38], "C20–Ru(s)": [2.28], "C22–Ru(s)": [2.13], "C24–Ru(s)": [2.3], "C26–Ru(s)": [2.34]}, "own_bonds_Å": {"C2–H3": 1.15, "C2–C5": 1.48, "C5–C7": 1.44, "Ru1–C9": 2.18, "C7–C9": 1.46, "C12–C16": 1.53, "C16–C19": 1.51, "C19–C20": 1.44, "C20–C22": 1.46, "C22–C24": 1.46, "C24–C26": 1.43, "Ru1–C28": 2.16, "C19–C28": 1.46, "C26–C28": 1.46}, "bader_charge_e": -0.66, "bader_charges_e": {"Ru1": 0.3, "C2": -0.25, "C5": -0.16, "C7": -0.1, "C9": -0.16, "C12": 0.03, "C16": 0.06, "C19": -0.08, "C20": -0.13, "C22": -0.1, "C24": -0.12, "C26": -0.1, "C28": -0.12}, "work_function_eV": {"clean": 5.2, "with_it": 4.15}, "d_band_centre_of_the_bonded_atoms_when_clean_eV": -1.38, "largest_move_of_a_slab_atom_Å": 0.23, "wavenumbers_cm-1": "47 63 83 96 105 127 134 159 183 193 206 207 216 276 296 325 332 346 371 377 426 443 466 493 516 517 546 563 621 640 703 762 770 790 810 818 839 840 862 903 910 935 943 956 964 992 1026 1029 1035 1053 1067 1114 1116 1137 1180 1206 1256 1278 1281 1306 1327 1341 1354 1361 1366 1380 1403 1404 1413 1444 1449 2466 2601 2861 2891 2939 2941 2941 2952 2954 2962 3005 3005 3014 3015 3027 3066", "poses_and_their_eV_above_it_on_the_structures_mesh": [["Ru to 5 Ru; C to 2 Ru (×2); C to 1 Ru (×6)", 0.0], ["Ru to 5 Ru; C to 2 Ru (×2); C to 1 Ru (×5)", 0.26], ["Ru to 4 Ru; C to 1 Ru (×7)", 0.34], ["Ru to 4 Ru; C to 2 Ru (×2); C to 1 Ru (×5)", 0.46]], "structure_Å": "Ru1 0.00 0.00 1.42; C2 4.35 -0.90 1.67; H3 5.41 -1.33 1.78; H4 4.30 -0.12 2.45; C5 3.36 -1.99 1.77; H6 3.79 -3.03 1.84; C7 2.04 -1.91 2.35; H8 1.59 -2.88 2.60; C9 1.38 -0.74 2.93; H10 0.76 -0.99 3.81; H11 2.03 0.12 3.13; C12 -3.38 -0.70 4.64; H13 -3.69 -1.66 5.08; H14 -4.24 -0.01 4.66; H15 -2.59 -0.27 5.27; C16 -2.90 -0.91 3.20; H17 -2.06 -1.63 3.17; H18 -3.71 -1.37 2.60; C19 -2.48 0.39 2.55; C20 -3.49 1.25 2.01; H21 -4.53 0.92 2.17; C22 -3.29 2.69 1.85; H23 -4.10 3.34 2.21; C24 -1.93 3.18 2.01; H25 -1.80 4.26 2.15; C26 -0.90 2.33 2.52; H27 0.01 2.80 2.92; C28 -1.19 0.96 2.94; H29 -0.76 0.63 3.89; Ru(s) 1.29 0.87 -0.32; Ru(s) -0.70 -1.48 -0.30; Ru(s) -0.74 2.44 0.18; Ru(s) -2.58 0.27 0.17; Ru(s) 1.91 -1.67 0.13; Ru(s) 5.78 -1.32 -0.22; Ru(s) 3.81 0.43 0.07; Ru(s) 4.01 -3.41 -0.23; Ru(s) -3.44 2.83 -0.28"}, "notes_on_the_results": {"doubts": ["It has a ring that lies on the slab, and holds its Ru by only one carbon, so it's well on the way to splitting."]}, "run_times": ["a search for a fragment's poses with the learned potential PET-MAD (125 atoms): 1,212 s on 16 vCPUs (AMD EPYC).", "relaxations with a learned potential, and not DFT (125 atoms): 39 s on one shared H100.", "rev-vdW-DF2 relaxation of a slab, 5 runs (96 to 125 atoms): 107 to 1,592 s each on 16 vCPUs (AMD EPYC, Intel Xeon).", "rev-vdW-DF2 single point on a slab, with a search for lower electronic states, 3 runs (96 to 125 atoms): 45 to 747 s each on 16 vCPUs (AMD EPYC, Intel Xeon).", "r²SCAN+rVV10 single point on a slab, with a search for lower electronic states, 2 runs (96 to 125 atoms): 422 to 613 s each on 16 vCPUs (Intel Xeon).", "optB88-vdW single point on a slab, with a search for lower electronic states, 2 runs (96 to 125 atoms): 58 to 123 s each on 16 vCPUs (AMD EPYC).", "RPBE single point on a slab, with a search for lower electronic states, 2 runs (96 to 125 atoms): 39 to 116 s each on 16 vCPUs (AMD EPYC, Intel Xeon).", "rev-vdW-DF2 force constants of an adsorbate by finite differences in the DFT code, 5 runs (125 atoms): 1,165 to 2,573 s each on 16 vCPUs (AMD EPYC, Intel Xeon)."]}